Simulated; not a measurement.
{"formula": "Ga4BiAs3", "space_group": "Amm2", "property": "Seebeck coefficient against doping and temperature", "of": {"carriers": "holes"}, "method": {"name": "Boltzmann equation at a constant relaxation time, on r²SCAN's bands with spin–orbit coupling and without rVV10", "program": "The DFT code and BoltzTraP2 26.3.1", "known_error": "In our tests on six undoped semimetals at 300 K, it had the wrong sign in four, and missed the measured coefficients by 9 to 177 μV/K. In later tests with the DFT code on ScAs and WSi₂, whose bands overlap by over 1 eV, it had the right signs, and missed their small coefficients by up to 7 μV/K. In our tests on 18 doped crystals with gaps under 1 eV in r²SCAN, it missed 76 measured coefficients by 24 μV/K in the median, and nine in ten by under 100."}, "notes": ["BoltzTraP2 interpolated the bands from 498 k-points that symmetry leaves distinct, and misses further points near the edges by about 1 meV.", "Each mass is that of one parabolic band with as many holes and the same conductivity or Seebeck coefficient. Those are of the holes alone, and count the undoped crystal's own among them.", "The values without an axis are for grains of all orientations side by side.", "While one sign of carrier conducts, the coefficient depends on how the relaxation time changes with energy, and not on its length. The second set of values has scattering in proportion to the density of states, which in doped crystals missed measurements by more, nearly always falling short, and sometimes had the wrong sign. Among undoped semimetals it had the measured sign in CoSi, NbP, NbAs, TaAs and ScAs, but on r²SCAN's bands not in Fe₂VAl.", "Doping only moves the Fermi level in the static crystal's bands, which is crude at 10²¹ per cm³. Phonon drag and polarons are left out, and whether the crystal can be so doped or so heated isn't calculated."], "caution": "Some of these results are doubtful; see the notes after them.", "values": {"net_doping_per_cm3": [1e+18, 1e+19, 1e+20, 1e+21], "seebeck_coefficient_microvolt_per_K": {"300 K": [13, 74, 66, 16], "600 K": [-17, 13, 101, 33], "900 K": [-44, -28, 81, 50]}, "seebeck_coefficient_with_scattering_by_density_of_states_microvolt_per_K": {"300 K": [-42, -21, 36, 3], "600 K": [-34, -26, 35, 8], "900 K": [-39, -34, 12, 13]}, "seebeck_coefficient_by_axis_microvolt_per_K": {"a": {"300 K": [23, 77, 75, 15], "600 K": [24, 51, 116, 31], "900 K": [7, 23, 111, 47]}, "b": {"300 K": [-6, 52, 42, 23], "600 K": [-73, -48, 63, 47], "900 K": [-115, -104, 15, 69]}, "c": {"300 K": [12, 88, 63, 12], "600 K": [-38, -7, 93, 27], "900 K": [-71, -56, 60, 43]}}, "conductivity_over_relaxation_time_1e18_per_ohm_m_s": {"300 K": [2.1, 2.3, 9.4, 46], "600 K": [4.7, 4.7, 9.0, 45], "900 K": [8.3, 8.2, 10, 44]}, "conductivity_over_relaxation_time_by_axis_1e18_per_ohm_m_s": {"a": {"300 K": [3.2, 3.6, 16, 89], "600 K": [6.8, 7.1, 15, 87], "900 K": [12, 12, 17, 84]}, "b": {"300 K": [1.5, 1.6, 4.8, 20], "600 K": [3.3, 3.2, 4.4, 20], "900 K": [5.8, 5.6, 5.2, 20]}, "c": {"300 K": [1.5, 1.7, 7.9, 30], "600 K": [4.0, 4.0, 7.2, 30], "900 K": [7.3, 7.1, 8.0, 29]}}, "undoped_seebeck_coefficient_microvolt_per_K": {"300 K": 5, "600 K": -20, "900 K": -46}, "undoped_seebeck_coefficient_with_scattering_by_density_of_states_microvolt_per_K": {"300 K": -42, "600 K": -35, "900 K": -39}, "undoped_seebeck_coefficient_by_axis_microvolt_per_K": {"a": {"300 K": 16, "600 K": 20, "900 K": 5}, "b": {"300 K": -14, "600 K": -76, "900 K": -116}, "c": {"300 K": 1, "600 K": -42, "900 K": -73}}, "undoped_conductivity_over_relaxation_time_1e18_per_ohm_m_s": {"300 K": 2.1, "600 K": 4.7, "900 K": 8.3}, "undoped_conductivity_over_relaxation_time_by_axis_1e18_per_ohm_m_s": {"a": {"300 K": 3.2, "600 K": 6.8, "900 K": 12}, "b": {"300 K": 1.5, "600 K": 3.4, "900 K": 5.9}, "c": {"300 K": 1.5, "600 K": 4.0, "900 K": 7.3}}, "undoped_carriers_of_each_sign_per_cm3": {"300 K": 7.5e+18, "600 K": 2.1e+19, "900 K": 4.2e+19}, "fermi_level_below_the_valence_band_top_eV": {"300 K": [-0.01, 0.01, 0.12, 0.49], "600 K": [-0.02, 0.0, 0.1, 0.48], "900 K": [-0.02, -0.01, 0.08, 0.47]}, "conductivity_mass_in_electron_masses": {"300 K": [0.25, 0.25, 0.3, 0.61], "600 K": [0.3, 0.3, 0.34, 0.62], "900 K": [0.35, 0.35, 0.38, 0.64]}, "seebeck_mass_in_electron_masses": {"300 K": [0.58, 0.58, 0.5, 0.52], "600 K": [0.53, 0.53, 0.51, 0.55], "900 K": [0.53, 0.53, 0.53, 0.56]}, "highest_power_factor_over_relaxation_time_1e10_W_per_m_K2_s": {"300 K": 5.2, "600 K": 9.9, "900 K": 16}, "doping_at_that_power_factor_per_cm3": {"300 K": 5e+19, "600 K": 2e+20, "900 K": 4e+20}, "seebeck_coefficient_at_that_power_factor_microvolt_per_K": {"300 K": 95, "600 K": 90, "900 K": 86}, "with_a_coefficient_of_at_least_100_microvolt_per_K": {"highest_power_factor_over_relaxation_time_1e10_W_per_m_K2_s": {"300 K": 5.2, "600 K": 9.3}, "doping_at_that_power_factor_per_cm3": {"300 K": 5e+19, "600 K": 1e+20}, "seebeck_coefficient_at_that_power_factor_microvolt_per_K": {"300 K": 101, "600 K": 100}}, "overlap_of_these_bands_eV": 0.02}, "structure": {"cell": {"a": 4.104, "b": 8.231, "c": 11.665}, "sites": [["Ga", "2a", 0, 0, 0], ["Ga", "2a", 0, 0, 0.4841], ["Ga", "4e", 0.5, 0.2371, 0.2298], ["Bi", "2b", 0.5, 0, 0.8603], ["As", "2b", 0.5, 0, 0.3599], ["As", "4d", 0, 0.2495, 0.6109]], "relaxed_in": "r²SCAN+rVV10", "starting_structure": "a calculated one from the Alexandria database"}, "ground_state": {"method": "r²SCAN+rVV10", "program": "dft", "energy_above_hull_meV_per_atom": 61, "magnetic_order": "none"}, "notes_on_the_results": {"notes": ["The undoped crystal's own electrons and holes change the coefficient by 10 μV/K or more up to 10¹⁹ per cm³ at 300 K, up to 10²⁰ at 600 K and up to 10²⁰ at 900 K, and the second set's often at heavier doping and lower temperature too. Those values, of which some even have their sign reversed, hang on the overlap, and on giving electrons and holes the same relaxation time. r²SCAN can close a real gap. HSE06 gives these bands a gap of 0.04 eV.", "The bands have an overlap of 0.02 eV, against a gap or overlap of under 0.05 eV without spin–orbit coupling. A narrow gap or an overlap can change much with the method, and these results with it.", "Within 0.3 eV of their top, the valence bands have maxima at a point near k = (0, 0.2, 0.03) (2 valleys, with one spin) and at a point near k = (0, 0.15, 0.15) (4 valleys, with one spin, 0.01 eV lower). Here k is in the reciprocal axes of the conventional cell. Valleys with a barrier of under 15 meV between them count as one. Where the coupling parts the spins, a valley that is named for a point may lie beside it.", "If the real crystal has a gap, even HSE06 may leave it too narrow or closed, since the structure was relaxed without one, which can move the bonds that set it.", "The undoped values hang on the overlap, and the coefficient above all on the assumption that electrons and holes have the same relaxation time. At 300 K the two sets disagree even in its sign, so the bands alone don't settle it.", "The highest power factor is sought among the dopings of 10¹⁷ to 10²¹ per cm³ that give the coefficient the carriers' own sign, and leave the Fermi level within 0.5 eV of the overlap. At 300, 600 and 900 K its coefficient is under 100 μV/K in size, so the carriers' own conduction of heat would leave a poor thermoelectric.", "The remaining notes are on the crystal's structure and ground state.", "The ground state's bands, in r²SCAN+rVV10, touch or overlap only slightly, and that functional can close a real gap."]}, "run_times": {"this_property": ["r²SCAN single point, 3 runs (8 atoms): from 9 s (54 k-points) to 24 s (432 k-points) on 4 vCPUs (AMD EPYC), summing to 52 s.", "r²SCAN single point with band energies, 2 runs (8 atoms, 240 k-points): 22 s (bands at 185 k-points) and 25 s (bands at 609 k-points) on 16 vCPUs (AMD EPYC).", "r²SCAN single point with band energies, 3 runs (8 atoms, 240 k-points): from 23 s (bands at 22 k-points) to 24 s (bands at 16 k-points) on 4 vCPUs (AMD EPYC), summing to 70 s.", "r²SCAN+SOC single point with band energies, 4 runs (8 atoms, 250 k-points): from 42 s (bands at 48 k-points) to 82 s (bands at 186 k-points) on 16 vCPUs (AMD EPYC), summing to 4.0 min.", "BoltzTraP2, band interpolation and Boltzmann transport (8 atoms, 18 bands, 498 irreducible k-points): 25 s on 4 vCPUs (AMD EPYC).", "BoltzTraP2, band interpolation and search for valleys (8 atoms, 18 bands, 498 irreducible k-points): 18 s on 4 vCPUs (AMD EPYC).", "Together these used 88 vCPU-minutes."]}}